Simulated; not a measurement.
{"formula": "CaMn2Al10", "space_group": "Cmcm", "property": "altermagnetism and spin splitting", "method": {"name": "r²SCAN", "program": "dft", "known_error": "Its classing of a given order agreed with a second analysis for all 137 antiferromagnets in our tests, so it is as sure as the calculated order and structure."}, "notes": ["The remaining notes are on the crystal's structure and ground state.", "r²SCAN can give a metal moments that are too large, or that the real one lacks, and can choose the wrong order."], "structure": {"cell": {"a": 9.046, "b": 10.319, "c": 9.121}, "sites": [["Ca", "4c", 0, 0.1241, 0.25], ["Mn", "8d", 0.25, 0.25, 0], ["Al", "8e", 0.2299, 0, 0], ["Al", "8f", 0, 0.1578, 0.5982], ["Al", "8f", 0, 0.3765, 0.0445], ["Al", "8g", 0.1521, 0.6277, 0.25], ["Al", "8g", 0.2302, 0.3633, 0.25]], "relaxed_in": "r²SCAN", "starting_structure": "a calculated one from the Alexandria database"}, "values": {"is_altermagnet": false, "largest_spin_moment_within_a_sphere_μB": 2.59, "best_other_order_less_best_altermagnet_meV_per_magnetic_atom": -66}, "ground_state": {"method": "r²SCAN", "program": "dft", "energy_above_hull_meV_per_atom": 0, "magnetic_order": "antiferromagnetic"}, "notes_on_the_results": {"notes": ["In the calculated order, spins are opposed in all of the Mn–Mn pairs at 4.52 Å and in all at 4.56 Å. The real crystal's pattern can be another.", "It isn't an altermagnet, since a translation takes one spin's atoms to the other's, which makes the two spins' bands the same at every k-point. Of the orders that were searched, the best altermagnet lies 66 meV per Mn higher. That compares the best order of each sort on the structure and k-points of the search's rougher runs, and so leaves out what each gains by relaxing."]}}